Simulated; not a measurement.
{"guest": "Cu", "face": "Ti(0001)", "about": "Cu in place of Ti, from the face inwards. That bears on whether it gathers at the face of a growing film of Ti, or is buried in it.", "method": "Plane-wave PAW DFT in VASP 6.6.1, with its usual datasets at 450 eV. rev-vdW-DF2 made the structures, from the proposals of the learned potential PET-MAD. RPBE, BEEF-vdW and r²SCAN+rVV10 are single points on those, with all lengths scaled to each one's own lattice. The face is an ideal one, in a small cell with no other defect, and energies are electronic unless they say otherwise. The slab is Ti42, 11.5 Å thick with its lowest 14 atoms held, in a cell of 0.51 nm² by 25 Å. Its k-mesh is 3×3 for structures and 5×5 for energies, which are extrapolated from a Gaussian smearing of 0.2 eV, and have a dipole correction. The slab's runs have no spin, and each state was tested for a magnet from one start in rev-vdW-DF2. Against rev-vdW-DF2's, lengths are +1.8% in RPBE, +0.7% in BEEF-vdW, +0.6% in r²SCAN+rVV10. The guest is counted from solid Cu, and the atom that it replaces from solid Ti.", "search": "One Ti atom was replaced in each of 3 of its planes. At each site, PET-MAD relaxed 32 starts up to 1.5 Å off the site, and DFT the lowest one or two that stayed within 2.4 Å of it and left the other atoms on theirs. Any structure in which whole planes of the film had slid was set aside, even if lower, since these values are for the unfaulted film. The guest may be lower between the atoms, on top of the face, or where a neighbour has filled the site, none of which is sought here, and nor is any barrier.", "known_errors": ["Our check against measurements, mostly quoted ones, had only lone atoms in pure metals, with no halogen and only two on a lattice site. It added the interstitials' zero-point energies. For the deepest H's energy against the enthalpy of solution in the bulk, in 14 cases (H), rev-vdW-DF2 was off by a mean 0.11 eV (24% of their mean size), and by 21% in the changes between them, which met our mark. The first figure is 42% in RPBE, 52% in BEEF-vdW and 23% in r²SCAN+rVV10. For the face's state against the deepest, beside the enthalpy of segregation, in 15 cases (C, S, Si and H), rev-vdW-DF2 was off by a mean 0.29 eV (23% of their mean size), and by 56% in the changes between them, which missed our mark. The first figure is 25% in RPBE, 25% in BEEF-vdW and 30% in r²SCAN+rVV10. Those on a lattice site were off by 0.70 eV (50%) and 0.75 eV (79%), against measurements that we had marked beforehand as weak.", "In random samples, the differences between a case's states and tops moved by a mean 0.01 eV (1% of their mean size) and at most 0.10 eV, in 174 cases, with two more k-points each way in rev-vdW-DF2. Lone atoms' formation energies then moved by a mean 0.01 eV (1% of their mean size) and at most 0.14 eV, in 171 cases. The Bader charges' grid wasn't tested.", "Our DFT code, a second code with its own datasets, differed on the energies between states and tops by a mean 0.02 eV (1% of their mean size) and at most 0.14 eV, in 122 cases, and in r²SCAN+rVV10 by a mean 0.02 eV (1% of their mean size) and at most 0.15 eV, in 122 cases. It didn't repeat the formation energies.", "On lattice sites, a larger slab moved those differences in rev-vdW-DF2 by a mean 0.11 eV (13% of their mean size) and at most 0.53 eV, in 18 cases, and the formation energies by a mean 0.09 eV (5% of their mean size) and at most 0.59 eV, in 20 cases.", "Between the atoms, a larger slab moved those differences in rev-vdW-DF2 by a mean 0.08 eV (4% of their mean size) and at most 0.37 eV, in 9 cases, and the formation energies by a mean 0.05 eV (4% of their mean size) and at most 0.20 eV, in 9 cases.", "With three times the starts, on the same potential, 1 of 119 states and 1 of 15 tops were new or over 0.05 eV lower."], "sites": [{"site_under_the_outermost_atoms_Å": 0.0, "the_guest_lies": "in the site", "formation_energy_eV": {"rev-vdW-DF2": -0.41, "RPBE": -0.44, "BEEF-vdW": -0.48, "r²SCAN+rVV10": -0.38, "range": "0.10 eV, 23% of their mean size", "signs": "agree"}, "energy_over_that_at_4.5_Å_eV": {"rev-vdW-DF2": -0.42, "RPBE": -0.53, "BEEF-vdW": -0.56, "r²SCAN+rVV10": -0.54, "range": "0.14 eV, 27% of their mean size", "signs": "agree"}, "in_rev-vdW-DF2": {"move_off_the_site_Å": 0.04, "height_over_the_clean_face's_outermost_atoms_Å": -0.04, "nearest_neighbours_Å": {"Ti": [2.69, 2.69, 2.69, 2.93, 2.93, 2.93, 2.94, 2.94, 2.94]}, "bader_charge_e": -1.1, "largest_move_of_a_film_atom_Å": 0.11, "it_and_its_neighbours_Å": "Cu 0.00 0.00 -0.04; Ti -0.55 1.59 -2.14; Ti 1.65 -0.32 -2.14; Ti -1.10 -1.27 -2.14; Ti -2.23 1.90 -0.02; Ti 2.76 0.98 -0.02; Ti -0.53 -2.89 -0.02; Ti 0.59 2.88 -0.03; Ti 2.20 -1.95 -0.04; Ti -2.79 -0.93 -0.04"}}, {"site_under_the_outermost_atoms_Å": 2.2, "the_guest_lies": "in the site", "formation_energy_eV": {"rev-vdW-DF2": 0.19, "RPBE": 0.27, "BEEF-vdW": 0.26, "r²SCAN+rVV10": 0.31, "range": "0.12 eV, 47% of their mean size", "signs": "agree"}, "energy_over_that_at_4.5_Å_eV": {"rev-vdW-DF2": 0.18, "RPBE": 0.18, "BEEF-vdW": 0.17, "r²SCAN+rVV10": 0.15, "range": "0.03 eV, 18% of their mean size", "signs": "agree"}, "in_rev-vdW-DF2": {"move_off_the_site_Å": 0.16, "height_over_the_clean_face's_outermost_atoms_Å": -2.33, "nearest_neighbours_Å": {"Ti": [2.7, 2.7, 2.71, 2.74, 2.74, 2.75, 2.86, 2.87, 2.87, 2.91, 2.92, 2.92]}, "bader_charge_e": -1.25, "largest_move_of_a_film_atom_Å": 0.18, "it_and_its_neighbours_Å": "Cu 0.00 0.00 -2.33; Ti -1.55 0.33 -0.14; Ti 0.50 -1.51 -0.14; Ti 1.05 1.19 -0.13; Ti 1.06 1.26 -4.51; Ti 0.55 -1.56 -4.52; Ti -1.64 0.29 -4.51; Ti 2.73 0.85 -2.22; Ti -0.64 -2.79 -2.23; Ti -2.11 1.95 -2.23; Ti 0.54 2.86 -2.17; Ti 2.21 -1.91 -2.17; Ti -2.76 -0.96 -2.17"}}, {"site_under_the_outermost_atoms_Å": 4.5, "the_guest_lies": "in the site", "formation_energy_eV": {"rev-vdW-DF2": 0.02, "RPBE": 0.09, "BEEF-vdW": 0.09, "r²SCAN+rVV10": 0.16, "range": "0.14 eV, of values near zero", "signs": "too near zero to tell"}, "in_rev-vdW-DF2": {"move_off_the_site_Å": 0.01, "height_over_the_clean_face's_outermost_atoms_Å": -4.53, "nearest_neighbours_Å": {"Ti": [2.79, 2.79, 2.79, 2.8, 2.8, 2.8, 2.89, 2.89, 2.89, 2.92, 2.92, 2.92]}, "bader_charge_e": -1.28, "largest_move_of_a_film_atom_Å": 0.12, "it_and_its_neighbours_Å": "Cu 0.00 0.00 -4.53; Ti 1.62 -0.32 -2.27; Ti -0.53 1.56 -2.27; Ti -1.09 -1.24 -2.27; Ti 1.60 -0.32 -6.80; Ti -1.08 -1.23 -6.80; Ti -0.53 1.55 -6.80; Ti 2.71 1.00 -4.57; Ti -0.49 -2.85 -4.57; Ti -2.22 1.85 -4.57; Ti 2.16 -1.95 -4.57; Ti 0.61 2.85 -4.57; Ti -2.78 -0.90 -4.57"}}], "doubts": ["Some of these results are doubtful; see the notes after them."], "notes_on_the_results": {"doubts": ["The clean slab is 0.02 eV lower with spin in rev-vdW-DF2, with a moment of 5.1 μB. Every method's energy includes that gain, and the structure wasn't relaxed with it."]}, "run_times": ["rev-vdW-DF2 single points on a crystal at several volumes in VASP, 2 runs (1 to 2 atoms): 406 to 539 s each on 16 vCPUs (AMD EPYC).", "RPBE single points on a crystal at several volumes in VASP, 2 runs (1 to 2 atoms): 24 to 63 s each on 16 vCPUs (AMD EPYC).", "BEEF-vdW single points on a crystal at several volumes in VASP, 2 runs (1 to 2 atoms): 333 to 542 s each on 16 vCPUs (AMD EPYC).", "r²SCAN+rVV10 single points on a crystal at several volumes in VASP, 2 runs (1 to 2 atoms): 81 to 160 s each on 16 vCPUs (AMD EPYC).", "a search with the learned potential PET-MAD, 4 runs (42 atoms): 29 to 57 s each on 16 vCPUs (AMD EPYC).", "rev-vdW-DF2 relaxation of a slab in VASP, with the learned potential PET-MAD choosing the steps, 5 runs (42 atoms): 1,529 to 4,455 s each on 16 vCPUs (AMD EPYC).", "rev-vdW-DF2 single point on a slab in VASP, with Bader's charges by critic2, 4 runs (42 atoms): 3,262 to 4,811 s each on 16 vCPUs (AMD EPYC, Intel Xeon).", "RPBE, BEEF-vdW and r²SCAN+rVV10 single points on a slab in VASP, 4 runs (42 atoms): 7,223 to 22,594 s each on 16 vCPUs (AMD EPYC, Intel Xeon).", "rev-vdW-DF2 test for spin in VASP, 4 runs (42 atoms): 6,763 to 10,992 s each on 16 vCPUs (AMD EPYC, Intel Xeon)."]}